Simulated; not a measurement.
{"formula": "Zr2IrP", "space_group": "P2_1/m", "property": "Mössbauer parameters", "of": {"nucleus": "193Ir"}, "method": {"name": "r²SCAN", "program": "dft", "known_error": "These runs use's own PAW data, which differ from the ground state's."}, "notes": ["Spin–orbit coupling is left out, which can move the gradients at and beside Ir. In our tests it moved some heavy elements' by next to nothing, and Bi's in Bi₂Se₃ by over half."], "values": {"sites": {"Ir": {"isomer_shift_mm_per_s": 2.01, "quadrupole_splitting_mm_per_s": 1.68, "Vzz_1e21_V_per_m2": 10.6, "asymmetry": 0.44, "Vzz_axis": "along b"}}}, "structure": {"cell": {"a": 5.322, "b": 3.815, "c": 7.6, "beta": 109.48}, "sites": [["Zr", "2e", 0.2076, 0.25, 0.4222], ["Zr", "2e", 0.7265, 0.25, 0.9336], ["Ir", "2e", 0.1334, 0.25, 0.7911], ["P", "2e", 0.6242, 0.25, 0.2954]], "relaxed_in": "r²SCAN", "starting_structure": "a guess, made by putting other elements into another crystal's structure, and relaxing or resizing it with learned potentials"}, "ground_state": {"method": "r²SCAN", "program": "dft", "energy_above_hull_meV_per_atom": 67, "magnetic_order": "none"}, "notes_on_the_results": {"notes": ["The parameters are for atoms at rest. Velocities are for the γ ray of 73 keV. The splitting has the sign of eQVzz, for the ground level's tabulated quadrupole moment Q of +751 mb (Stone, IAEA, INDC(NDS)-0833, 2021).", "By Löwdin's projections in the DFT code, Ir's d orbitals hold 7.98 electrons, and dxy + dx²−y² − (dxz + dyz)/2 − dz² is −0.01, with z along the axis of Vzz. These counts move charge from anions to cations, so they compare only between sites with like neighbours, and to about 0.03 electron. A positive imbalance makes Vzz more positive, but uneven p orbitals, which aren't counted, often outweigh it.", "The isomer shift is against Ir metal, from the density at the nucleus by a straight line that is fitted to the measured shifts of 7 sites. So few sites make the known error itself unsure, and five of them are complex ions, which we calculated in salts of our own choice."]}, "run_times": {"this_property": ["r²SCAN single point with electric field gradients (8 atoms, 2,736 k-points): 33 s on 16 vCPUs (Intel Xeon).", "r²SCAN single point with electric field gradients on a coarser k-mesh as a check (8 atoms, 1,296 k-points): 57 s on 4 vCPUs (Intel Xeon).", "r²SCAN single point (8 atoms, 630 k-points): 10 s on 16 vCPUs (AMD EPYC).", "Together these used 15 vCPU-minutes."]}}